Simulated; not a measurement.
{"formula": "La3Al2Si3", "space_group": "Cmcm", "property": "magnetic ground state among collinear orders", "method": {"name": "r²SCAN", "program": "dft", "known_error": "On metals with no moment on V to Ni or in an f shell in our tests, it told rightly whether a magnet has a net moment or is an antiferromagnet in 4 of 7, gave moments to 7 of 18 that have no magnetic order, and made weak magnets' moments several times too large. Its competing phases and elements may have used any of our builds. Put on one zero, their energies agreed within 0.13 meV per atom in nine of ten, but about one magnetic run in fifty ended in another state."}, "notes": ["The moments are spins alone, and a site's is that within a sphere whose radius is about 0.4 of its atom's shortest bond.", "A label such as La1 counts that element's sites, in the structure's order."], "caution": "Some of these results are doubtful; see the notes after them.", "values": {"magnetic_order": "ferromagnetic", "kind_of_order_is_decided_in_this_method": false, "net_moment_μB_per_formula_unit": 0.52, "magnetisation_T": 0.031, "site_moments_μB": {"La1": 0.08, "La2": 0.03}, "spin_polarisation_at_fermi_level_percent": -26, "list_of_orders": [{"order": "parallel spins", "energy_meV_per_magnetic_atom": 0}, {"order": "no moments", "energy_meV_per_magnetic_atom": 10.3}]}, "structure": {"cell": {"a": 4.267, "b": 11.472, "c": 15.777}, "sites": [["La", "4c", 0, 0.0425, 0.25], ["La", "8f", 0, 0.3481, 0.0917], ["Al", "8f", 0, 0.3632, 0.6192], ["Si", "4c", 0, 0.7627, 0.25], ["Si", "8f", 0, 0.0681, 0.0556]], "relaxed_in": "r²SCAN", "starting_structure": "a calculated one from the Alexandria database"}, "ground_state": {"method": "r²SCAN", "program": "dft", "energy_above_hull_meV_per_atom": 89}, "notes_on_the_results": {"notes": ["By their coarse meshes of k-points, the list's energies can be several meV off.", "The polarisation is averaged over about 0.1 eV, and is negative since it favours the minority spin.", "The magnetic order is undecided, since a rougher run with opposed spins, which are slight within the atomic spheres, ended near or below parallel spins and wasn't followed up. The values are for the lowest of the other states. DFT often gives a metal weak moments that the real one lacks, so this one's may not be real.", "No state is clearly lower than this one, of those found from seven collinear starts. The list's distances and energies, per magnetic atom, are from rougher runs with fewer k-points, on the structure relaxed from parallel spins. With the full k-points, and relaxed only where that promised a gain, the best other state lies 10.2 meV per magnetic atom higher. Most of the moment lies outside the spheres of the atoms that count as magnetic, so these energies aren't couplings between those atoms' spins. One rougher run, whose opposed spins are slight within the atomic spheres, ended level with parallel spins, and isn't counted among the other states. So parallel spins may lead by less or not at all. The atoms that count as magnetic here are 1/3 of the La."]}}